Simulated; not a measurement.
{"fragment": "HCl", "formula": "HCl", "covered_by": "Cl*, 7 in the cell, or 6.9 a nm²", "face": "Ru(0001)", "about": "Part of a network of reactions for the thermal atomic layer deposition of Ru on itself. The slab was cut from the crystal at rev-vdW-DF2's lattice (a = 2.711, c = 4.276 Å), and is 6.4 Å thick, with its lowest 50% of atoms held. In rev-vdW-DF2's tests of this slab with Cl, CO and an adatom, a finer k-mesh than the energies' moved an energy of adsorption by up to 0.01 eV (0.5%), a wider cell (where the site was the same) by 0.01 eV (0.6%), and more held layers by 0.07 eV (3.3%), where the percentages are of those energies' mean size.", "method": "Plane-wave PAW DFT in our DFT code. rev-vdW-DF2 made the structures and vibrations, from starts that learned potentials proposed, and r²SCAN+rVV10, optB88-vdW and RPBE are single points on those structures. optB88-vdW is close kin to rev-vdW-DF2, so their agreement shows little. RPBE has no dispersion, so it binds large fragments too weakly, to the slab and to each other. A star marks what is adsorbed. Energies are electronic, with no zero-point energy unless they say so. PET-MAD ran with D3 dispersion. The slab is Ru64, with its lowest 32 atoms held, in a cell of 1.02 nm² by 25 Å, with a dipole correction. Its k-mesh is 2×2 shifted for structures and 3×3 shifted for energies, which are extrapolated from a Gaussian smearing of 0.2 eV. Each energy had a search for lower electronic states. rev-vdW-DF2's also tested for a magnet, and the other methods have spin only where it found one. In a bond or a structure the slab's atoms are marked (s) and the layer's (l), and z is from the slab's highest atom under the layer alone. Atoms count as bonded within 1.22 times the sum of their covalent radii plus 0.1 Å, and hollows of different stacking aren't told apart. Wavenumbers are with the slab held still, so by the reduced mass the stretch of a bond to one of its atoms is too low, by up to about half where that atom is much the lighter. The layer is held still too, so the stretch of a heavy atom's bond to one of its light atoms can be several times too low. The layer's copies are spectators, and whatever the equation names is added to them. Every structure has that same count, which stay whole on the slab but are arranged anew, and its energy is taken against the layer alone, as its own search arranged it, which needn't be the lowest way. What is added can squeeze the spectators into the rest of a small cell, which can cost more than on a wide face at this coverage. Only a metal atom that is added, bare or in a complex, may bond to spectators, and not if one of its ligands is their like. Any other bond to one counts as another species, and so as another step. Whether such a layer would form, or last at a process's temperature, isn't tested here.", "the_layer_alone_in_rev-vdW-DF2": {"copies_by_their_bonds": {"Cl to 2 Ru": 6, "Cl to 3 Ru": 1}}, "known_errors": ["Against 9 binding energies of H, O and small molecules on Ru, Rh and Ir, derived from measurements, the mean absolute error was 0.33 eV (29% of the mean size) in rev-vdW-DF2, 0.49 (43%) in r²SCAN+rVV10, 0.33 (29%) in optB88-vdW and 0.29 (25%) in RPBE. In rev-vdW-DF2, all of them were too strong. RPBE's error is mostly that of NH₃ and two alkanes, which it binds too weakly or not at all. In rev-vdW-DF2, 7 differences between them of over 0.2 eV (0.61 on average) were 25% off, and 100% had the right sign. So rev-vdW-DF2 missed our pass mark (0.2 eV and 25%, with differences under 50% off and 85% right in sign). Trends between faces are barely tested. No measured case had a halogen, a precursor or a large ligand, or was on Mo or a compound.", "That check is of clean faces. Among spectators only two values were checked, water's binding among O on Ru and CO's barrier to burning among O on Rh (with 0.44 of a layer, against the measured 0.5), and the mean absolute error was 0.18 eV (20% of the mean size) in rev-vdW-DF2, 0.33 (37%) in r²SCAN+rVV10, 0.18 (21%) in optB88-vdW and 0.27 (30%) in RPBE. These are too few for a pass.", "A lower arrangement may exist. A fragment that is no step's reactant has seldom had such a start.", "Of 161 random states and tops on covered faces, a search twice as long from another seed found one lower by over 0.1 eV for 29 (18%), by 1.12 eV at most, and only a higher one for 25. It found one for 1 of the 2 that had none.", "In 14 random cases with no spin in the narrower cells, VASP's r²SCAN+rVV10 gave the saddles' heights over their two ends within 0.008 eV of this program's on average (1.0% of their mean size), and 0.04 eV at worst."], "search": "The learned potential PET-MAD relaxed 56 starts, and then 32 changes to the lowest. Some were set aside, as it bonded to a spectator (15 starts); it broke up (6 starts). Another learned potential relaxed the lowest again. DFT relaxed 5 of the proposed structures.", "reaction": "HCl(g) → HCl*", "its_energy_eV": {"covered": {"rev-vdW-DF2": -0.18, "r²SCAN+rVV10": -0.2, "optB88-vdW": -0.22, "RPBE": 0.02, "range": "0.24 eV, 155% of their mean size (0.04 eV without RPBE)", "signs": "too near zero to tell"}, "clean": {"rev-vdW-DF2": -0.36, "r²SCAN+rVV10": -0.47, "optB88-vdW": -0.37, "RPBE": 0.12}}, "rise_from_the_clean_face_eV": {"rev-vdW-DF2": 0.18, "r²SCAN+rVV10": 0.27, "optB88-vdW": 0.15, "RPBE": -0.1, "range": "0.37 eV, 211% of their mean size (0.12 eV without RPBE)", "signs": "differ, but only by RPBE's"}, "in_rev-vdW-DF2": {"bonded": "it lies clear of the slab", "bonded_on_the_clean_face": "Cl to 1 Ru", "bonds_to_the_slab_Å": "none, and the nearest contact is 4.09 Å", "own_bonds_Å": {"Cl1–H2": 1.31}, "bader_charge_e": -0.02, "bader_charges_e": {"Cl1": -0.32, "H2": 0.3}, "work_function_eV": {"the_layer_alone": 5.51, "with_it": 5.92}, "wavenumbers_cm-1": "28 43 69 303 345 2633", "to_the_nearest_spectators_Å": ["H2–Cl(l) 2.29", "Cl1–Cl(l) 3.59", "Cl1–Cl(l) 3.65"], "structure_Å": "Cl1 0.00 0.00 4.83; H2 -0.26 0.85 3.88; Cl(l) -0.79 2.46 2.33; Cl(l) 2.03 -0.59 1.93; Cl(l) -1.81 -1.38 1.97"}, "notes": ["HCl* is bound differently on the clean face (Cl to 1 Ru), so the two faces' values are of unlike states."], "doubts": ["Some of these results are doubtful; see the notes after them."], "notes_on_the_results": {"doubts": ["In rev-vdW-DF2 2 of 5 starts of HCl* didn't stay as they were. The lowest of those bonded to a spectator, or changed or pushed off one, 0.17 eV below the given state, which may be short-lived.", "In rev-vdW-DF2 2 of 5 starts of HCl* on the clean face didn't stay as they were. The lowest of those became Cl* + H*, 1.99 eV below the given state, which may be short-lived."]}, "run_times": ["a search for a fragment's layers with the learned potential PET-MAD (77 atoms): 969 s on 16 vCPUs (AMD EPYC).", "anneals by molecular dynamics, and relaxations with a learned potential, and not DFT (71 atoms): 131 s on one shared H100.", "relaxations with a learned potential, and not DFT, 2 runs (71 to 73 atoms): 1 to 2 s each on one shared H100.", "rev-vdW-DF2 relaxation of a slab in our DFT code, 9 runs (71 to 73 atoms): 69 to 1,245 s each on 16 vCPUs (AMD EPYC, Intel Xeon).", "rev-vdW-DF2 single point on a slab in our DFT code, with a search for lower electronic states, 4 runs (71 to 73 atoms): 23 to 351 s each on 16 vCPUs (AMD EPYC).", "a search for a fragment's poses with the learned potential PET-MAD (66 atoms): 140 s on 16 vCPUs (AMD EPYC).", "a search for a fragment's poses among spectators with the learned potential PET-MAD (73 atoms): 325 s on 16 vCPUs (Intel Xeon).", "r²SCAN+rVV10 single point on a slab in our DFT code, with a search for lower electronic states, 2 runs (71 to 73 atoms): 124 to 188 s each on 16 vCPUs (AMD EPYC).", "optB88-vdW single point on a slab in our DFT code, with a search for lower electronic states, 2 runs (71 to 73 atoms): 41 to 52 s each on 16 vCPUs (AMD EPYC).", "RPBE single point on a slab in our DFT code, with a search for lower electronic states, 2 runs (71 to 73 atoms): 27 to 71 s each on 16 vCPUs (AMD EPYC, Intel Xeon).", "rev-vdW-DF2 force constants of an adsorbate by finite differences in our DFT code (73 atoms): 263 s on 16 vCPUs (AMD EPYC)."]}